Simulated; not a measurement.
{"material": "amorphous Tm₀.₆B₀.₄O₁.₅ on Si", "family": "amorphous insulators on silicon, germanium and other cubic channels", "design": {"channel": "Si", "host": "Tm", "guest": "B", "share": 0.4, "nitrogen": 0}, "what": "one periodic stack of amorphous Tm₀.₆B₀.₄O₁.₅ and Si(001), with two interfaces", "formula": "Tm29B19O88Si88", "method": "A stack is periodic, with two abrupt interfaces on Si(001), and has no native oxide, interlayer, hydrogen or fixed charge. The insulator has just enough extra anions to take the electrons of the faces' cut bonds. The insulator was melted and quenched between the faces by the learned potential PET-MAD, with every mass set to 25 u, under restraints that keep the channel whole, its back bonds free of anions, the anions apart and the film unpolarised. Then r²SCAN relaxed it for up to about eight steps at one k-point, with the channel's inner planes held, and lined up the two sides by the potentials at their atoms. The insulator's edges are medians over 6 cells of the glass alone, which PET-MAD quenched and r²SCAN relaxed. They are from PBE0 with 1/ε∞ of exact exchange, in one snapshot of PET-MAD's zero-point and 300 K vibrations. The channel's edges are HSE06's at r²SCAN's lattice, with the valence edge raised as spin–orbit coupling raises r²SCAN's. The code is our DFT code, but for the channel's lattice and spin–orbit shift and the glass's ε∞, which are VASP's.", "check_against_measurements": {"summary": "This method failed its check, against internal photoemission from one group on 12 channels and photoemission from seven groups on silicon. Between channels, a change in the insulator's conduction edge over the channel's valence edge was 0.68 eV off (root mean square), where 0.5 was allowed and predicting no change gives 0.70. A change of insulator was 0.69 eV off for electrons, against 0.64, and 0.87 for holes, against 0.92. Without silica, both were about twice as far off as predicting no change. Against internal photoemission, the conduction edges of insulators other than silica lay 0.5 eV too low on silicon, on average, and 0.5 eV too high on germanium. Barriers for holes were 0.7 eV too high on average, and Al₂O₃'s and HfO₂'s on silicon 0.9 to 2.3 eV too high. Nine of the alloy channels weren't compared, SiGe among them. The channel's gap, which the barrier for electrons subtracts, is unchecked, as are the density, the permittivity and the bonds.", "properties": {}}, "known_limit": "Where our DFT code holds a lanthanide's 4f shell in the core, it uses pslibrary's PAW files with an added f projector. That projector was set by agreement with VASP, so a repeat in VASP isn't wholly independent.", "caveats": ["The potential feels no long-range field, and it sets where the ions near the interface end up, and so the interface's dipole. Melting eight pairs again in r²SCAN moved their mean barriers by up to 0.7 eV, and the standard errors leave that out.", "A stack has a gap if r²SCAN gives it over 0.3 eV at its one k-point. The others are averaged in, and the mean is unsound if they are the majority.", "The learned potential treated Tm as Lu. DFT has Tm with its 4f shell in the core, so the edges leave out any 4f levels.", "By our own rule, a cell is partly crystallised if its cations' strongest Bragg peak is over half a perfect crystal's. Glassy ones have 0.15 to 0.4 of it, and some lie between.", "The hybrid's gaps of these glasses can miss those of real films by about 2 eV either way. Silica's is 9.9 eV against a measured 8.9 (Afanas'ev and Stesmans, 2000)."], "this_stack": {"electron_barrier_ev": 2.502, "hole_barrier_ev": 3.223, "r2scan_gap_at_one_k_point_ev": 1.13}, "mean_of_all_stacks": {"electron_barrier_ev": 2.362, "hole_barrier_ev": 3.362, "percent_with_a_gap": 100.0}, "partly_crystallised": false, "strongest_bragg_peak_of_the_cations": 0.138, "mean_atom_of_the_channel_faces": {"bonds_to_insulator_anions": 2.0, "bonds_to_insulator_cations": 0.0, "bonds_along_the_face": 0.0, "share_with_under_four_bonds": 0.0}, "largest_force_left_ev_angstrom": 0.099, "quench_ps": 14.7, "structure_from_learned_potential": {"lattice_angstrom": [[10.88, 0.0, 0.0], [0.0, 10.88, 0.0], [0.0, 0.0, 30.106]], "sites_fractional": [["Si", 0.9842, 0.9752, 0.4523], ["Si", 0.2714, 0.2584, 0.4487], ["Si", 0.0223, 0.5105, 0.4568], ["Si", 0.2253, 0.722, 0.4559], ["Si", 0.5222, 0.0125, 0.4474], ["Si", 0.7285, 0.225, 0.4464], ["Si", 0.4781, 0.4653, 0.4566], ["Si", 0.7791, 0.769, 0.4538], ["Si", 0.1295, 0.3763, 0.4079], ["Si", 0.3755, 0.1173, 0.4044], ["Si", 0.1261, 0.8667, 0.4084], ["Si", 0.3748, 0.6182, 0.4122], ["Si", 0.6216, 0.3745, 0.4057], ["Si", 0.8805, 0.1202, 0.4068], ["Si", 0.6336, 0.8685, 0.4065], ["Si", 0.8815, 0.6209, 0.4098], ["Si", 0.0027, 0.2511, 0.3627], ["Si", 0.2461, 0.9948, 0.3618], ["Si", 0.9992, 0.7467, 0.362], ["Si", 0.2522, 0.5012, 0.3622], ["Si", 0.4987, 0.2484, 0.3603], ["Si", 0.7514, 0.9991, 0.3609], ["Si", 0.4991, 0.7453, 0.3642], ["Si", 0.751, 0.5023, 0.3631], ["Si", 0.125, 0.125, 0.3162], ["Si", 0.375, 0.375, 0.3162], ["Si", 0.125, 0.625, 0.3162], ["Si", 0.375, 0.875, 0.3162], ["Si", 0.625, 0.125, 0.3162], ["Si", 0.875, 0.375, 0.3162], ["Si", 0.625, 0.625, 0.3162], ["Si", 0.875, 0.875, 0.3162], ["Si", 0.0, 0.0, 0.271], ["Si", 0.25, 0.25, 0.271], ["Si", 0.0, 0.5, 0.271], ["Si", 0.25, 0.75, 0.271], ["Si", 0.5, 0.0, 0.271], ["Si", 0.75, 0.25, 0.271], ["Si", 0.5, 0.5, 0.271], ["Si", 0.75, 0.75, 0.271], ["Si", 0.125, 0.375, 0.2259], ["Si", 0.375, 0.125, 0.2259], ["Si", 0.125, 0.875, 0.2259], ["Si", 0.375, 0.625, 0.2259], ["Si", 0.625, 0.375, 0.2259], ["Si", 0.875, 0.125, 0.2259], ["Si", 0.625, 0.875, 0.2259], ["Si", 0.875, 0.625, 0.2259], ["Si", 0.0, 0.25, 0.1807], ["Si", 0.25, 0.0, 0.1807], ["Si", 0.0, 0.75, 0.1807], ["Si", 0.25, 0.5, 0.1807], ["Si", 0.5, 0.25, 0.1807], ["Si", 0.75, 0.0, 0.1807], ["Si", 0.5, 0.75, 0.1807], ["Si", 0.75, 0.5, 0.1807], ["Si", 0.125, 0.125, 0.1355], ["Si", 0.375, 0.375, 0.1355], ["Si", 0.125, 0.625, 0.1355], ["Si", 0.375, 0.875, 0.1355], ["Si", 0.625, 0.125, 0.1355], ["Si", 0.875, 0.375, 0.1355], ["Si", 0.625, 0.625, 0.1355], ["Si", 0.875, 0.875, 0.1355], ["Si", 0.0015, 0.004, 0.0893], ["Si", 0.244, 0.2542, 0.0915], ["Si", 0.999, 0.5073, 0.0917], ["Si", 0.2456, 0.7508, 0.0882], ["Si", 0.5017, 0.9998, 0.0904], ["Si", 0.7483, 0.25, 0.0906], ["Si", 0.4978, 0.505, 0.0899], ["Si", 0.7423, 0.7553, 0.0909], ["Si", 0.1275, 0.3887, 0.0466], ["Si", 0.3694, 0.126, 0.0498], ["Si", 0.1216, 0.8797, 0.0419], ["Si", 0.3778, 0.6316, 0.0424], ["Si", 0.6212, 0.3743, 0.0466], ["Si", 0.8791, 0.1344, 0.0442], ["Si", 0.6203, 0.8745, 0.042], ["Si", 0.8722, 0.6347, 0.0486], ["Si", 0.9768, 0.2969, 0.0033], ["Si", 0.268, 0.9951, 0.0007], ["Si", 0.9645, 0.7795, 0.0002], ["Si", 0.2765, 0.4831, 0.9991], ["Si", 0.47, 0.2671, 0.0055], ["Si", 0.7653, 0.9912, 0.0029], ["Si", 0.4722, 0.7773, 0.993], ["Si", 0.7589, 0.4961, 0.0069], ["O", 0.4296, 0.6894, 0.5506], ["O", 0.2641, 0.5895, 0.8257], ["Tm", 0.4879, 0.3206, 0.8869], ["Tm", 0.2316, 0.9627, 0.6942], ["O", 0.5215, 0.8422, 0.6493], ["O", 0.7802, 0.4933, 0.6742], ["O", 0.8396, 0.9161, 0.6217], ["O", 0.048, 0.0267, 0.4992], ["Tm", 0.0479, 0.6825, 0.7336], ["O", 0.679, 0.2423, 0.914], ["O", 0.3286, 0.5888, 0.662], ["Tm", 0.8641, 0.2992, 0.9001], ["O", 0.7824, 0.7635, 0.8815], ["O", 0.0713, 0.8821, 0.7351], ["O", 0.4871, 0.9642, 0.4975], ["O", 0.747, 0.4882, 0.7788], ["O", 0.114, 0.146, 0.7472], ["O", 0.194, 0.0622, 0.5542], ["O", 0.9847, 0.7789, 0.5926], ["Tm", 0.3874, 0.537, 0.599], ["B", 0.2624, 0.6609, 0.6883], ["O", 0.3724, 0.3695, 0.9857], ["Tm", 0.6881, 0.6659, 0.6657], ["O", 0.5148, 0.199, 0.9582], ["B", 0.6335, 0.5357, 0.7832], ["O", 0.7758, 0.7142, 0.6034], ["O", 0.2627, 0.6603, 0.7342], ["Tm", 0.6606, 0.6245, 0.9039], ["O", 0.4978, 0.5086, 0.8904], ["O", 0.9927, 0.5528, 0.68], ["O", 0.8672, 0.399, 0.9868], ["O", 0.8659, 0.889, 0.9846], ["Tm", 0.8934, 0.3196, 0.5458], ["Tm", 0.6585, 0.1167, 0.7049], ["O", 0.7051, 0.2341, 0.7641], ["O", 0.0339, 0.291, 0.9532], ["O", 0.7562, 0.907, 0.8205], ["O", 0.023, 0.3689, 0.7876], ["O", 0.4434, 0.7484, 0.8486], ["O", 0.8499, 0.7488, 0.7217], ["O", 0.5518, 0.0597, 0.6401], ["O", 0.1102, 0.6363, 0.8783], ["O", 0.279, 0.2882, 0.7672], ["O", 0.912, 0.132, 0.5795], ["Tm", 0.377, 0.1994, 0.6393], ["B", 0.539, 0.848, 0.6981], ["O", 0.2011, 0.1854, 0.4887], ["O", 0.8651, 0.0921, 0.7116], ["B", 0.557, 0.9933, 0.5343], ["O", 0.5796, 0.2861, 0.8256], ["O", 0.3018, 0.9881, 0.7669], ["B", 0.1306, 0.3556, 0.6099], ["O", 0.4297, 0.9062, 0.7156], ["Tm", 0.6222, 0.7028, 0.5546], ["Tm", 0.1312, 0.9725, 0.7947], ["Tm", 0.9005, 0.485, 0.8211], ["O", 0.9637, 0.074, 0.8144], ["B", 0.4731, 0.9592, 0.6395], ["Tm", 0.699, 0.8036, 0.767], ["O", 0.1736, 0.2517, 0.6292], ["Tm", 0.0728, 0.8222, 0.8964], ["O", 0.6565, 0.916, 0.7085], ["B", 0.8082, 0.8629, 0.8572], ["O", 0.7231, 0.3594, 0.5747], ["O", 0.053, 0.3806, 0.8753], ["O", 0.3744, 0.8924, 0.9891], ["O", 0.2003, 0.4543, 0.5981], ["B", 0.4458, 0.8659, 0.8344], ["Tm", 0.6428, 0.3759, 0.6387], ["Tm", 0.9613, 0.2036, 0.6511], ["Tm", 0.094, 0.619, 0.6168], ["O", 0.498, 0.7202, 0.9442], ["O", 0.9736, 0.4432, 0.5005], ["B", 0.4307, 0.9779, 0.7576], ["O", 0.2676, 0.834, 0.907], ["O", 0.8054, 0.2894, 0.8307], ["Tm", 0.3464, 0.6417, 0.8978], ["B", 0.9018, 0.4625, 0.685], ["O", 0.574, 0.1136, 0.5478], ["B", 0.944, 0.0515, 0.8575], ["O", 0.3799, 0.3489, 0.4705], ["O", 0.0114, 0.7148, 0.9545], ["O", 0.0486, 0.6087, 0.8007], ["O", 0.6172, 0.1264, 0.4565], ["O", 0.7193, 0.7084, 0.4967], ["O", 0.1227, 0.6185, 0.4702], ["B", 0.2255, 0.2005, 0.7391], ["Tm", 0.9174, 0.9222, 0.6921], ["O", 0.6174, 0.9061, 0.5588], ["Tm", 0.4791, 0.2834, 0.7569], ["O", 0.5382, 0.4896, 0.5052], ["O", 0.3515, 0.9888, 0.6346], ["B", 0.3099, 0.7215, 0.542], ["O", 0.5245, 0.2789, 0.6875], ["O", 0.8423, 0.499, 0.8919], ["O", 0.4886, 0.8808, 0.7912], ["O", 0.6965, 0.5695, 0.9677], ["O", 0.2994, 0.2917, 0.8723], ["O", 0.5572, 0.7239, 0.7178], ["Tm", 0.0328, 0.5189, 0.9264], ["B", 0.6351, 0.1665, 0.9453], ["Tm", 0.5772, 0.3111, 0.5342], ["O", 0.2274, 0.5355, 0.9516], ["O", 0.5215, 0.4858, 0.7689], ["O", 0.2765, 0.7784, 0.5025], ["O", 0.9656, 0.1327, 0.8906], ["O", 0.0625, 0.0135, 0.6523], ["O", 0.144, 0.7929, 0.8262], ["B", 0.8653, 0.7999, 0.6042], ["O", 0.2907, 0.1614, 0.7024], ["B", 0.2848, 0.9339, 0.8804], ["O", 0.0021, 0.3694, 0.6055], ["Tm", 0.7194, 0.0663, 0.5961], ["Tm", 0.189, 0.3968, 0.8211], ["B", 0.6953, 0.2716, 0.8076], ["Tm", 0.0389, 0.9799, 0.5834], ["Tm", 0.1575, 0.1909, 0.9075], ["O", 0.2291, 0.6871, 0.5735], ["O", 0.1668, 0.7356, 0.6705], ["O", 0.5022, 0.0863, 0.7555], ["O", 0.3929, 0.9609, 0.8581], ["Tm", 0.922, 0.2214, 0.764], ["O", 0.9293, 0.3466, 0.6996], ["O", 0.7509, 0.2023, 0.646], ["O", 0.2167, 0.075, 0.96], ["Tm", 0.4234, 0.6641, 0.7785], ["O", 0.5791, 0.5702, 0.6188], ["O", 0.916, 0.9314, 0.8727], ["O", 0.1817, 0.0066, 0.8712], ["B", 0.1424, 0.6601, 0.8299], ["O", 0.4674, 0.3416, 0.5963], ["O", 0.6974, 0.0692, 0.9626], ["O", 0.6222, 0.6498, 0.8033], ["O", 0.7581, 0.2705, 0.4963], ["B", 0.1559, 0.0911, 0.5137], ["O", 0.8797, 0.8769, 0.4698]]}, "structure_after_r2scan": {"lattice_angstrom": [[10.88, 0.0, 0.0], [0.0, 10.88, 0.0], [0.0, 0.0, 30.106]], "sites_fractional": [["Si", 0.984, 0.9751, 0.4506], ["Si", 0.2729, 0.2583, 0.4481], ["Si", 0.0225, 0.51, 0.4547], ["Si", 0.2239, 0.7221, 0.454], ["Si", 0.521, 0.0123, 0.4455], ["Si", 0.7271, 0.2242, 0.4449], ["Si", 0.4781, 0.4671, 0.4556], ["Si", 0.7798, 0.7689, 0.4521], ["Si", 0.1307, 0.3752, 0.4074], ["Si", 0.3743, 0.1174, 0.4037], ["Si", 0.1261, 0.8673, 0.4074], ["Si", 0.3747, 0.6191, 0.4115], ["Si", 0.622, 0.3758, 0.4054], ["Si", 0.8806, 0.1211, 0.4062], ["Si", 0.6335, 0.8681, 0.4058], ["Si", 0.8814, 0.6205, 0.409], ["Si", 0.0033, 0.2513, 0.3621], ["Si", 0.2458, 0.9952, 0.361], ["Si", 0.9989, 0.7463, 0.3613], ["Si", 0.2522, 0.5009, 0.3617], ["Si", 0.4989, 0.2488, 0.3602], ["Si", 0.7514, 0.9992, 0.3605], ["Si", 0.4991, 0.7455, 0.3633], ["Si", 0.7511, 0.5025, 0.3624], ["Si", 0.125, 0.125, 0.3162], ["Si", 0.375, 0.375, 0.3162], ["Si", 0.125, 0.625, 0.3162], ["Si", 0.375, 0.875, 0.3162], ["Si", 0.625, 0.125, 0.3162], ["Si", 0.875, 0.375, 0.3162], ["Si", 0.625, 0.625, 0.3162], ["Si", 0.875, 0.875, 0.3162], ["Si", 0.0, 0.0, 0.271], ["Si", 0.25, 0.25, 0.271], ["Si", 0.0, 0.5, 0.271], ["Si", 0.25, 0.75, 0.271], ["Si", 0.5, 0.0, 0.271], ["Si", 0.75, 0.25, 0.271], ["Si", 0.5, 0.5, 0.271], ["Si", 0.75, 0.75, 0.271], ["Si", 0.125, 0.375, 0.2259], ["Si", 0.375, 0.125, 0.2259], ["Si", 0.125, 0.875, 0.2259], ["Si", 0.375, 0.625, 0.2259], ["Si", 0.625, 0.375, 0.2259], ["Si", 0.875, 0.125, 0.2259], ["Si", 0.625, 0.875, 0.2259], ["Si", 0.875, 0.625, 0.2259], ["Si", 0.0, 0.25, 0.1807], ["Si", 0.25, 0.0, 0.1807], ["Si", 0.0, 0.75, 0.1807], ["Si", 0.25, 0.5, 0.1807], ["Si", 0.5, 0.25, 0.1807], ["Si", 0.75, 0.0, 0.1807], ["Si", 0.5, 0.75, 0.1807], ["Si", 0.75, 0.5, 0.1807], ["Si", 0.125, 0.125, 0.1355], ["Si", 0.375, 0.375, 0.1355], ["Si", 0.125, 0.625, 0.1355], ["Si", 0.375, 0.875, 0.1355], ["Si", 0.625, 0.125, 0.1355], ["Si", 0.875, 0.375, 0.1355], ["Si", 0.625, 0.625, 0.1355], ["Si", 0.875, 0.875, 0.1355], ["Si", 0.0018, 0.003, 0.0891], ["Si", 0.2445, 0.2531, 0.0913], ["Si", 0.9999, 0.5063, 0.0913], ["Si", 0.2461, 0.7501, 0.0879], ["Si", 0.5015, 0.9991, 0.0901], ["Si", 0.748, 0.2495, 0.0906], ["Si", 0.4981, 0.5039, 0.0895], ["Si", 0.7426, 0.7545, 0.0906], ["Si", 0.1264, 0.3859, 0.0455], ["Si", 0.367, 0.1227, 0.049], ["Si", 0.1215, 0.8784, 0.0413], ["Si", 0.3767, 0.6291, 0.0415], ["Si", 0.6207, 0.3721, 0.0459], ["Si", 0.8769, 0.1321, 0.0441], ["Si", 0.6189, 0.8726, 0.0413], ["Si", 0.8718, 0.632, 0.0482], ["Si", 0.975, 0.2921, 0.0026], ["Si", 0.2681, 0.992, 0.9987], ["Si", 0.964, 0.777, 0.0002], ["Si", 0.2757, 0.4794, 0.9978], ["Si", 0.4685, 0.2639, 0.0054], ["Si", 0.7652, 0.9883, 0.0025], ["Si", 0.4712, 0.7747, 0.992], ["Si", 0.759, 0.4932, 0.0062], ["O", 0.4267, 0.6893, 0.5482], ["O", 0.2637, 0.5918, 0.8264], ["Tm", 0.4841, 0.315, 0.8861], ["Tm", 0.228, 0.9584, 0.6925], ["O", 0.5191, 0.8373, 0.6475], ["O", 0.7804, 0.4923, 0.6717], ["O", 0.838, 0.9141, 0.6188], ["O", 0.0492, 0.0258, 0.4973], ["Tm", 0.0452, 0.6826, 0.7337], ["O", 0.6718, 0.2324, 0.9112], ["O", 0.2971, 0.5774, 0.6563], ["Tm", 0.8574, 0.2933, 0.9003], ["O", 0.8013, 0.7463, 0.8784], ["O", 0.0667, 0.8813, 0.7338], ["O", 0.4847, 0.963, 0.4954], ["O", 0.7468, 0.4819, 0.7766], ["O", 0.1096, 0.1428, 0.7461], ["O", 0.1984, 0.0535, 0.5518], ["O", 0.9851, 0.7732, 0.5939], ["Tm", 0.385, 0.5329, 0.5954], ["B", 0.2544, 0.6582, 0.6867], ["O", 0.3726, 0.3663, 0.9839], ["Tm", 0.6858, 0.665, 0.6648], ["O", 0.5143, 0.1925, 0.9588], ["B", 0.6336, 0.5298, 0.781], ["O", 0.7735, 0.7115, 0.6018], ["O", 0.2653, 0.6526, 0.7319], ["Tm", 0.6626, 0.6169, 0.9021], ["O", 0.4974, 0.504, 0.8886], ["O", 0.992, 0.5523, 0.6801], ["O", 0.8674, 0.396, 0.9852], ["O", 0.8659, 0.8865, 0.9835], ["Tm", 0.8916, 0.3207, 0.5443], ["Tm", 0.6556, 0.1136, 0.7026], ["O", 0.6996, 0.2288, 0.7625], ["O", 0.0286, 0.2789, 0.9522], ["O", 0.7391, 0.8984, 0.8239], ["O", 0.0178, 0.3606, 0.7875], ["O", 0.4465, 0.7459, 0.8481], ["O", 0.8473, 0.7473, 0.7217], ["O", 0.5517, 0.0547, 0.6377], ["O", 0.0983, 0.6308, 0.8764], ["O", 0.2726, 0.2882, 0.7655], ["O", 0.9142, 0.1312, 0.5776], ["Tm", 0.3744, 0.1961, 0.6377], ["B", 0.5353, 0.8438, 0.6967], ["O", 0.2034, 0.1841, 0.4879], ["O", 0.8615, 0.0908, 0.7084], ["B", 0.5544, 0.9914, 0.5323], ["O", 0.5735, 0.2819, 0.8236], ["O", 0.2977, 0.9846, 0.7647], ["B", 0.1303, 0.3538, 0.6056], ["O", 0.4266, 0.9029, 0.7135], ["Tm", 0.6204, 0.6999, 0.5526], ["Tm", 0.1273, 0.9711, 0.7935], ["Tm", 0.8977, 0.4792, 0.8214], ["O", 0.9524, 0.0648, 0.8108], ["B", 0.4718, 0.955, 0.6377], ["Tm", 0.6932, 0.8034, 0.7664], ["O", 0.1722, 0.2505, 0.6257], ["Tm", 0.0629, 0.8168, 0.8947], ["O", 0.6537, 0.9123, 0.7066], ["B", 0.8068, 0.8548, 0.857], ["O", 0.7191, 0.3589, 0.5725], ["O", 0.0475, 0.3788, 0.8747], ["O", 0.3739, 0.8895, 0.9859], ["O", 0.2006, 0.4477, 0.5898], ["B", 0.4437, 0.8627, 0.8332], ["Tm", 0.6415, 0.3732, 0.6372], ["Tm", 0.9614, 0.2026, 0.6494], ["Tm", 0.1011, 0.6121, 0.6171], ["O", 0.4978, 0.7162, 0.9431], ["O", 0.9718, 0.443, 0.4983], ["B", 0.4265, 0.9743, 0.7556], ["O", 0.2603, 0.8273, 0.9043], ["O", 0.7995, 0.2837, 0.8295], ["Tm", 0.3473, 0.639, 0.8976], ["B", 0.901, 0.4617, 0.684], ["O", 0.5715, 0.1119, 0.5456], ["B", 0.9361, 0.0484, 0.8546], ["O", 0.3831, 0.3481, 0.4696], ["O", 0.0109, 0.7112, 0.9543], ["O", 0.0538, 0.5941, 0.7985], ["O", 0.6147, 0.127, 0.4549], ["O", 0.721, 0.7082, 0.4953], ["O", 0.1221, 0.6185, 0.4684], ["B", 0.2199, 0.1997, 0.7376], ["Tm", 0.9143, 0.9197, 0.6899], ["O", 0.6167, 0.9041, 0.5561], ["Tm", 0.473, 0.2789, 0.7552], ["O", 0.5363, 0.4935, 0.5047], ["O", 0.3504, 0.9858, 0.6333], ["B", 0.3073, 0.7238, 0.5403], ["O", 0.5218, 0.274, 0.6854], ["O", 0.8335, 0.4903, 0.8911], ["O", 0.4838, 0.8768, 0.7895], ["O", 0.6969, 0.5647, 0.9663], ["O", 0.295, 0.2883, 0.8698], ["O", 0.5535, 0.7208, 0.7168], ["Tm", 0.0291, 0.5147, 0.9267], ["B", 0.633, 0.1598, 0.9446], ["Tm", 0.5728, 0.3095, 0.5318], ["O", 0.2261, 0.5303, 0.9497], ["O", 0.5208, 0.4815, 0.7664], ["O", 0.2735, 0.7804, 0.5007], ["O", 0.9631, 0.1322, 0.8862], ["O", 0.0608, 0.0123, 0.6505], ["O", 0.1321, 0.7875, 0.8234], ["B", 0.8647, 0.7958, 0.6033], ["O", 0.2849, 0.1622, 0.7005], ["B", 0.2783, 0.9288, 0.8787], ["O", 0.0017, 0.3722, 0.604], ["Tm", 0.7192, 0.0652, 0.593], ["Tm", 0.1827, 0.3981, 0.8197], ["B", 0.6898, 0.2658, 0.8063], ["Tm", 0.0403, 0.9756, 0.5815], ["Tm", 0.1532, 0.1863, 0.9053], ["O", 0.2257, 0.6898, 0.5716], ["O", 0.1652, 0.7423, 0.6709], ["O", 0.4983, 0.0823, 0.7531], ["O", 0.3861, 0.9565, 0.8562], ["Tm", 0.9154, 0.2179, 0.7624], ["O", 0.9276, 0.3449, 0.6981], ["O", 0.7494, 0.2007, 0.6434], ["O", 0.2188, 0.0703, 0.957], ["Tm", 0.422, 0.6591, 0.7783], ["O", 0.5738, 0.5681, 0.6187], ["O", 0.9081, 0.9311, 0.8717], ["O", 0.1749, 0.0012, 0.8693], ["B", 0.138, 0.6551, 0.8291], ["O", 0.4656, 0.3388, 0.5944], ["O", 0.7003, 0.0646, 0.9609], ["O", 0.6227, 0.6446, 0.801], ["O", 0.7572, 0.2679, 0.495], ["B", 0.1588, 0.0871, 0.512], ["O", 0.8794, 0.8774, 0.4683]]}, "definitions": "The barrier for holes is the channel's valence edge less the insulator's, and that for electrons is the insulator's conduction edge less the channel's. By our own rule, the glass's valence edge passes over one filled level for every 20 anions, which in oxides usually puts it 0.2 to 0.7 eV under the highest, and with nitrogen can put it further. Its conduction edge passes over up to as many empty levels that are spread over fewer than ten atoms.", "run_times": ["r²SCAN and HSE06 on the channel's crystal in our DFT code (8 atoms): 26 s on 16 vCPUs (Intel Xeon).", "melt, quench and vibrations of the glass with PET-MAD, 6 runs (110 atoms): 1,004 to 1,323 s each on 4 vCPUs (Intel Xeon).", "r²SCAN relaxation of the glass in our DFT code, 6 runs (110 atoms): 260 to 825 s each on 16 vCPUs (AMD EPYC, Intel Xeon).", "levels of the glass in our DFT code, once with HSE06 and twice with dielectric-dependent PBE0, 6 runs (110 atoms): 285 to 583 s each on 16 vCPUs (AMD EPYC, Intel Xeon).", "melt and quench of the insulator on the channel with PET-MAD, 10 runs (224 atoms): 722 to 1,445 s each on 16 vCPUs (AMD EPYC, Intel Xeon).", "r²SCAN relaxation of the stack in our DFT code, 10 runs (224 atoms): 146 to 671 s each on 16 vCPUs (Intel Xeon)."]}